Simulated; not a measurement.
{"material": "amorphous Al₆₂Si₂₁B₁₇ oxynitride with 47% N", "family": "silicate glasses and oxynitrides", "design": {"base": "Al", "second": "Si", "second_percent": 21, "third": "B", "third_percent": 17, "fourth": null, "fourth_percent": 0, "nitrogen": 47}, "nominal_atomic_percent": {"Al": 26.96, "B": 7.39, "N": 26.56, "O": 29.95, "Si": 9.13}, "method": "One cell of this glass, which learned potentials quenched from the melt and DFT then relaxed. One cell's values scatter about the glass's. Springs kept the hot anions from pairing. So fast a quench leaves more disorder than a real glass has, and the composition may really crystallise or unmix. VASP then calculated the cells in r²SCAN+rVV10 at one k-point, without spin. A learned potential proposes how the ions follow a strain or a field, and directions in which it slides are pinned. That can leave one cell's modulus a fifth too high. The moduli are Voigt's averages, an upper bound. Neighbours are counted within 1.32 times the cation's usual distance to its three nearest anions, and their means are over the cations. The mean bond length averages each kind of bond's median. The formation energy is from the elements' crystals and molecules, with no correction. The electrons' responses are plain r²SCAN's. The spectrum is of independent electrons on a finer mesh, with the empty bands raised by HSE06's shift. Tauc's line is fitted where α is 30,000 to 200,000 per cm, and no gap is given where it ends well below the cells' lowest transitions. The index is at 633 nm, from ε∞ in a finite field, with that spectrum's dispersion.", "check_against_measurements": {"summary": "Against measurements on dense films and bulk glasses of oxides and oxynitrides, this method's mean error, and its root-mean-square error in a change, were: density 1% low and 5% (45 cases); Young's modulus 18% low and 21% (29 cases); index 1% high and 3% (34 cases); dielectric constant κ 3% low and 37% (76 cases); Tauc gap 13% low and 23% (31 cases, and 1 with no value). Over amorphous materials of all sorts, they were 1% high and 2% for 50 bond lengths, and 1% high and 13% for 53 coordination numbers. No formation energy or thermal conductivity was compared.", "properties": {"density": {"bar": "met", "least_change_taken_as_resolved": "12%"}, "Young's modulus": {"bar": "missed, with an error in a change of 21% (23% among films), against a bar of 11% and 64% for predicting no change", "least_change_taken_as_resolved": "26%"}, "refractive index": {"bar": "missed, with an error in a change of 4.1% among films, against a bar of 3.5% and 19% for predicting no change", "least_change_taken_as_resolved": "7%"}, "dielectric constant κ": {"bar": "missed, with an error in a change of 37% (45% among films), against a bar of 15% and 90% for predicting no change", "least_change_taken_as_resolved": "45%"}, "Tauc gap": {"bar": "missed, with an error in a change of 23%, against a bar of 9% and 39% for predicting no change", "least_change_taken_as_resolved": "26%"}, "mean bond length": {"bar": "missed, with an error in a change of 2.7% among films, against a bar of 2% and 22% for predicting no change", "least_change_taken_as_resolved": "4%"}, "mean coordination number": {"bar": "missed, with an error in a change of 13% (15% among films), against a bar of 10% and 69% for predicting no change", "least_change_taken_as_resolved": "17%"}}}, "atoms_in_the_cell": {"Al": 27, "B": 7, "N": 26, "O": 30, "Si": 9}, "density_g_per_cm3": 2.998, "youngs_modulus_gpa": 174.382, "mean_coordination": 4.093, "mean_bond_length_angstrom": 1.776, "formation_energy_ev_per_atom": -2.133, "static_dielectric_constant": 8.898, "refractive_index": 1.844, "tauc_gap_ev": 4.669, "bulk_modulus_gpa": 124.125, "shear_modulus_gpa": 68.879, "electronic_dielectric_constant": 3.323, "hse06_gap_between_levels_at_gamma_ev": 4.532, "failures": [], "structure_from_the_learned_potential": {"cubic_cell_side_angstrom": 10.197, "positions_angstrom": {"Al": [[10.148, 3.534, 5.198], [0.244, 8.863, 9.885], [6.704, 9.966, 1.818], [2.715, 7.085, 8.448], [7.146, 3.592, 1.025], [5.074, 4.277, 5.539], [4.864, 2.753, 3.065], [5.37, 8.605, 9.588], [5.354, 1.131, 9.505], [1.433, 3.578, 2.232], [3.125, 9.782, 6.612], [9.586, 8.525, 5.693], [0.711, 0.493, 1.817], [0.702, 6.202, 10.109], [8.44, 1.857, 3.228], [10.108, 3.201, 10.181], [1.0, 5.906, 4.565], [7.552, 3.732, 8.246], [6.143, 9.55, 6.861], [5.79, 5.649, 2.693], [9.892, 0.594, 8.08], [8.212, 7.887, 8.536], [5.375, 5.584, 9.894], [4.344, 9.846, 4.086], [3.777, 0.605, 1.392], [7.9, 6.986, 0.881], [0.156, 7.791, 2.608]], "B": [[4.333, 3.003, 0.395], [1.794, 4.169, 8.229], [7.225, 2.724, 5.034], [8.683, 1.358, 6.281], [2.001, 8.666, 4.481], [6.497, 2.108, 7.083], [3.623, 4.635, 1.482]], "N": [[5.554, 2.674, 1.159], [6.227, 2.316, 8.424], [3.384, 8.152, 4.024], [0.358, 4.415, 3.594], [4.013, 4.436, 0.151], [5.274, 9.924, 0.699], [4.843, 5.998, 6.234], [1.287, 2.37, 5.442], [6.684, 5.476, 1.09], [6.589, 3.292, 6.196], [9.765, 0.177, 6.149], [3.601, 1.798, 10.082], [1.284, 3.069, 8.96], [2.831, 1.215, 7.422], [0.372, 4.71, 0.984], [2.776, 5.817, 4.554], [6.798, 7.881, 7.249], [1.327, 5.593, 8.392], [3.193, 3.643, 2.375], [8.669, 2.386, 5.077], [0.986, 0.404, 9.398], [9.346, 7.113, 9.896], [0.701, 7.884, 4.433], [2.833, 7.93, 6.816], [4.552, 7.02, 8.956], [2.135, 9.994, 4.965]], "O": [[7.128, 0.857, 6.501], [8.986, 2.024, 7.518], [8.201, 8.441, 4.679], [0.516, 2.223, 1.426], [4.244, 1.08, 3.07], [10.126, 9.111, 1.481], [6.935, 7.882, 9.863], [8.328, 3.315, 9.91], [2.306, 10.086, 1.842], [2.69, 3.963, 7.203], [8.856, 4.864, 7.867], [8.358, 3.662, 2.403], [6.045, 9.503, 3.521], [10.183, 0.84, 3.506], [4.003, 2.863, 5.347], [9.608, 7.37, 7.1], [9.079, 6.447, 2.457], [5.239, 9.897, 8.353], [7.538, 8.348, 2.074], [7.944, 0.954, 1.856], [6.346, 5.256, 8.4], [4.742, 9.823, 5.803], [0.209, 5.171, 5.959], [6.659, 2.226, 3.892], [9.002, 9.455, 8.768], [4.076, 6.043, 2.059], [6.228, 6.857, 3.812], [5.429, 4.351, 3.771], [1.704, 7.74, 9.75], [1.631, 6.852, 2.205]], "Si": [[10.045, 5.807, 7.446], [7.042, 8.196, 3.646], [0.769, 0.824, 4.995], [9.519, 4.865, 2.337], [2.744, 2.554, 6.324], [5.714, 6.607, 7.566], [3.551, 6.923, 5.628], [2.984, 6.724, 3.108], [2.19, 1.57, 8.999]]}}, "structure_relaxed_by_dft": {"cubic_cell_side_angstrom": 10.174, "positions_angstrom": {"Al": [[10.11, 3.535, 5.191], [0.227, 8.843, 9.86], [6.687, 9.956, 1.81], [2.714, 7.067, 8.424], [7.125, 3.562, 1.029], [5.07, 4.271, 5.517], [4.843, 2.747, 3.079], [5.354, 8.579, 9.566], [5.351, 1.128, 9.504], [1.424, 3.563, 2.232], [3.134, 9.76, 6.607], [9.562, 8.506, 5.684], [0.687, 0.485, 1.826], [0.711, 6.19, 10.097], [8.425, 1.853, 3.217], [10.092, 3.183, 10.16], [1.004, 5.894, 4.55], [7.566, 3.698, 8.233], [6.139, 9.534, 6.849], [5.787, 5.649, 2.689], [9.858, 0.594, 8.066], [8.191, 7.863, 8.522], [5.373, 5.567, 9.87], [4.324, 9.835, 4.083], [3.752, 0.592, 1.393], [7.882, 6.973, 0.883], [0.147, 7.772, 2.603]], "B": [[4.313, 2.986, 0.393], [1.796, 4.159, 8.209], [7.19, 2.706, 5.014], [8.644, 1.355, 6.271], [2.0, 8.651, 4.473], [6.466, 2.114, 7.075], [3.613, 4.639, 1.463]], "N": [[5.536, 2.638, 1.149], [6.225, 2.302, 8.424], [3.385, 8.141, 4.009], [0.349, 4.412, 3.589], [4.008, 4.418, 0.14], [5.248, 9.882, 0.706], [4.841, 5.983, 6.214], [1.281, 2.376, 5.425], [6.681, 5.46, 1.087], [6.563, 3.281, 6.177], [9.733, 0.183, 6.142], [3.582, 1.78, 10.061], [1.281, 3.063, 8.934], [2.83, 1.219, 7.395], [0.37, 4.696, 0.983], [2.781, 5.8, 4.526], [6.795, 7.859, 7.221], [1.337, 5.584, 8.376], [3.184, 3.656, 2.365], [8.636, 2.384, 5.065], [0.981, 0.398, 9.369], [9.327, 7.094, 9.876], [0.701, 7.872, 4.425], [2.832, 7.907, 6.793], [4.545, 6.994, 8.93], [2.132, 9.975, 4.962]], "O": [[7.126, 0.859, 6.495], [8.961, 2.036, 7.513], [8.182, 8.447, 4.669], [0.524, 2.208, 1.424], [4.211, 1.085, 3.066], [10.091, 9.087, 1.479], [6.914, 7.856, 9.84], [8.317, 3.302, 9.901], [2.283, 10.053, 1.861], [2.702, 3.956, 7.185], [8.851, 4.843, 7.85], [8.335, 3.642, 2.406], [6.024, 9.503, 3.507], [10.15, 0.839, 3.508], [3.999, 2.857, 5.305], [9.595, 7.36, 7.09], [9.047, 6.434, 2.456], [5.226, 9.873, 8.338], [7.513, 8.334, 2.067], [7.948, 0.947, 1.837], [6.35, 5.238, 8.381], [4.743, 9.797, 5.791], [0.213, 5.171, 5.947], [6.627, 2.199, 3.872], [8.964, 9.438, 8.753], [4.084, 6.048, 2.036], [6.199, 6.86, 3.811], [5.435, 4.344, 3.755], [1.7, 7.729, 9.722], [1.626, 6.84, 2.19]], "Si": [[10.034, 5.797, 7.44], [7.019, 8.196, 3.641], [0.767, 0.826, 4.997], [9.49, 4.851, 2.33], [2.742, 2.553, 6.297], [5.715, 6.586, 7.544], [3.554, 6.908, 5.604], [2.986, 6.716, 3.085], [2.184, 1.565, 8.97]]}}, "run_times": ["melt and quench on the learned potential PET-MAD-S 1.6, 6 runs (99 to 101 atoms): 6,275 to 7,708 s each on 4 vCPUs (AMD EPYC).", "r²SCAN+rVV10 relaxation in VASP, 6 runs (99 to 101 atoms): 158 to 467 s each on 16 vCPUs (AMD EPYC, Intel Xeon).", "r²SCAN response to a field in VASP, 4 runs (99 to 101 atoms): 450 to 687 s each on 16 vCPUs (AMD EPYC, Intel Xeon).", "r²SCAN+rVV10 force constants in VASP, 4 runs (99 to 101 atoms): 313 to 655 s each on 16 vCPUs (AMD EPYC).", "r²SCAN+rVV10 elastic constants in VASP, 6 runs (99 to 101 atoms): 423 to 711 s each on 16 vCPUs (AMD EPYC, Intel Xeon).", "HSE06 levels in VASP, 4 runs (99 to 101 atoms): 61 to 104 s each on 16 vCPUs (AMD EPYC, Intel Xeon).", "r²SCAN optical spectrum in VASP, 4 runs (99 to 101 atoms): 278 to 515 s each on 16 vCPUs (AMD EPYC, Intel Xeon)."]}